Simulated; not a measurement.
{"formula": "Ga2O3", "space_group": "C2/m", "property": "point defect", "of": {"defect": "Cu on Ga's site", "site": ["Ga", "4i", 0.3413, 0, 0.1855]}, "method": {"name": "HSE06 supercell at one k-point, with the atoms relaxed from where r²SCAN left them after a search in PBEsol, and corrected for its size, with r²SCAN's changes of energy in a larger supercell of 160 atoms", "program": "VASP 6.6.1, with our DFT code for the band gap and the permittivities, and pydefect 0.10.1 for the correction", "known_error": "This sort of defect wasn't checked systematically, but donors' levels deeper than 0.1 eV were 0.3 eV from measured ones on average, and anion vacancies' 0.5 eV; those tests had no larger supercell and no relaxation in the hybrid. This method failed a later check on 3d metals on a host atom's site, though it would have passed without the cases in Ge. It missed 10 of 29 measured levels, and we allowed at most a fifth. With each missed one put at a band edge, it was off by 22% of the gap on average, and a guess of mid-gap by 22%. That leaves out 16 more, which it hadn't settled or hadn't been run for. Of the 14 in hosts other than Ge it missed 1, and was off by 9%, against that guess's 22%."}, "notes": ["Where Cu has a partly filled d or f shell, its levels are less sure, since its starting structures and spins are r²SCAN's, and a hybrid too can misplace such a shell.", "Each charge's spin was chosen in PBEsol, at a k-point that splits degenerate levels, so a higher one may be the true one. Only the nearest neighbours are listed, so longer bonds may be left out. An element's sites are numbered in the order in which the structure lists them.", "The remaining notes are on the crystal's structure and ground state.", "The gap in r²SCAN is typically 20 to 30% too narrow, by our tests."], "caution": "Some of these results are doubtful; see the notes after them.", "structure": {"cell": {"a": 12.255, "b": 3.039, "c": 5.808, "beta": 103.81}, "sites": [["Ga", "4i", 0.0905, 0, 0.2948], ["Ga", "4i", 0.3413, 0, 0.1855], ["O", "4i", 0.1642, 0, 0.6092], ["O", "4i", 0.1733, 0, 0.0635], ["O", "4i", 0.4963, 0, 0.7562]], "relaxed_in": "r²SCAN", "starting_structure": "a measured one from the Crystallography Open Database"}, "values": {"host_band_gap_eV": 4.21, "stable_charges": [0, -1], "further_charges_may_be_stable": true, "transition_levels": [{"charges": "0/-1", "above_valence_band_eV": 2.05, "below_conduction_band_eV": 2.16}], "capture_of_a_carrier": {"charge_before": 0, "captures": "electron", "zero_phonon_line_eV": 2.16, "relaxation_energy_eV": 0.95, "mean_phonon_energy_meV": 70, "huang_rhys_factor": 13.5, "classical_barrier_to_nonradiative_capture_eV": 0.39, "emission_peak_if_radiative_eV": 1.21, "emission_width_at_300_K_eV": 0.65}}, "ground_state": {"method": "r²SCAN", "program": "our DFT code", "energy_above_hull_meV_per_atom": 0, "magnetic_order": "none"}, "notes_on_the_results": {"notes": ["Charges from +2 to −4 were calculated, in a supercell of 80 atoms whose images lie 9.5 Å apart. There, at one mean-value k-point, away from Γ, VASP relaxed 104 defect structures with PBEsol, and then, with r²SCAN, the best at each charge that the defect held. A relaxation stops, often at its first step in the second functional, once it is predicted to gain under 4 meV more in the first or 8 meV in the second, and that gain is counted. One that runs out of steps may have up to 50 meV left. The size correction (after Kumagai and Oba) uses a static permittivity of 10.0 to 12.4 by axis. Each of two sites of Ga had its own search through the charges. The numbers here are for the site Ga2, on which the defect costs least in r²SCAN, to within 0.05 eV, at a charge of 0.", "VASP then relaxed the perfect cell and four of the defect's structures in HSE06, on the same lattice. The perfect cell's atoms moved by up to 0.01 Å, which gained 0.03 eV, and the defect's structures were given the same moves beforehand. The valence-band top is the perfect cell's highest level, moved by r²SCAN's step from its k-point to the true top. The gap of 4.21 eV is HSE06's by our DFT code on r²SCAN's structure, plus the 0.03 eV by which relaxing widened it at the cell's k-point.", "The study in r²SCAN has these doubts. At a charge of +2, but for the move of the valence-band top to HSE06's, holes are bound hardly more deeply than in the perfect crystal, if at all, and may lie on the host. So that charge isn't counted. Whether a charge more positive than 0 is stable isn't known, since that turns on an energy that this method can't give. The hybrid started only from its structures, so a level beside a charge of +2 isn't settled here either.", "With r²SCAN, VASP also relaxed the states that are stable or nearly so in a larger supercell, of 160 atoms whose images lie 12.2 Å apart, and corrected them likewise. That changed their energies by −0.08 eV at +2, −0.01 eV at 0 and 0.00 eV at −1. HSE06 wasn't run in that cell, and its energies at those charges are given the same changes.", "As the Fermi level rises through the gap, the defect's charge goes from 0 to −1. (0/−1) lies 2.05 eV above the valence-band top and 2.16 eV below the conduction-band bottom. No positive state was found to be stable in the gap (though the crossing (+2/0) lies only 0.20 eV inside the valence band).", "Counting from the valence-band top, the study from r²SCAN's energies, in HSE06's gap of 4.18 eV on r²SCAN's structure, has (+2/0) at 0.48 eV; (0/−1) at 2.65 eV. Not all of that study's levels are settled.", "At a charge of −1, with one unpaired electron and 79% of the atoms' spin on one Cu, it has 6 O at 1.95 to 2.29 Å, where Ga had 6 O at 1.94 to 2.08 Å. At a charge of 0, with two unpaired electrons and 54% of the atoms' spin on one Cu, it has 6 O at 1.94 to 2.06 Å, where Ga had 6 O at 1.94 to 2.08 Å.", "The defect's own relaxation in HSE06 gained 0.13 eV at +2, 0.01 eV at 0, 0.01 eV at −1 and 0.14 eV at −2.", "At a charge of 0 the defect can capture an electron from the conduction-band bottom, which frees 2.16 eV. The atoms then move, by 1.8 amu^½ Å in mass-weighted distance, and give 0.95 eV to phonons, so the emission peaks at 1.21 eV. Of that relaxation, 0.35 eV is the correction for the cell's size, mostly for the ions' polarisation beyond it. The motion and its forces are only those within the cell. By the forces that set off that motion, the phonons' mean energy is 70 meV, and so the Huang–Rhys factor is 13. That makes the band 0.61 eV wide at half its height in the cold, and 0.65 eV at 300 K. The two states' parabolas cross 0.39 eV up, which is the classical barrier to capture without light. Any error in HSE06's gap passes into these energies. Stiff modes rule the phonons' mean energy, so the Huang–Rhys factor is a lower bound. In our one test, HSE06 put the emission of C in GaN 0.6 eV too low.", "The levels on the other site are only for information, and are from r²SCAN's energies in the first supercell, counted from HSE06's valence-band top. On Ga1 it costs 0.80 eV more in mid-gap, and has (+3/+1) at 0.21 eV; (+1/0) at 1.05 eV; (0/−1) at 2.00 eV.", "HSE06 often makes so wide a gap too narrow, by a few tenths of an eV or, in the widest, by over 2 eV, so levels may lie further from one edge or both than is given, and one just inside the true gap may be missed."]}, "run_times": {"this_property": ["Our DFT code, r²SCAN single point (10 atoms, 96 k-points): 14 s on 4 vCPUs (Intel Xeon).", "Our DFT code, HSE06 single point with band energies (10 atoms, 72 k-points, bands at 5 k-points): 32 s on 16 vCPUs (Intel Xeon).", "Our DFT code, r²SCAN single point with band energies (10 atoms, 200 k-points, bands at 4 k-points): 5 s on 4 vCPUs (Intel Xeon).", "Our DFT code, r²SCAN DFPT Γ-point phonons, permittivity and Born charges with their ground state (10 atoms, 96 k-points, 96-point k-mesh for the density and further k-points of its own for the field's response): 20 s on 16 vCPUs (Intel Xeon).", "pydefect, finite-size charge corrections, 97 runs: 2 to 3 s each on 4 vCPUs, summing to 3.6 min.", "Its runs, timed or not, include those on the perfect crystal, and the semilocal search for the defect's structures."]}}